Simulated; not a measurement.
{"formula": "YNi3Si2", "space_group": "P6/mmm", "property": "relaxed structure and formation energy", "method": {"name": "r²SCAN", "program": "dft", "known_error": "On magnetic metals in our tests, it missed measured formation enthalpies by 0.08 eV per atom and volumes by 2% on average. Its competing phases and elements may have used any of our builds. Put on one zero, their energies agreed within 0.13 meV per atom in nine of ten, but about one magnetic run in fifty ended in another state."}, "notes": ["A learned potential took the relaxation's first steps, and DFT finished it. No distortion of lower symmetry was looked for, except any that an order of spins or orbitals brings, so the crystal may be unstable against one.", "The hull is built from a list of measured and predicted phases of these elements, in the same method. Most of those were relaxed by a learned potential and then loosely by DFT, which in a few left the potential's cell as it was.", "In our tests the cohesive energies of 22 transition metals missed by 0.4 eV per atom on average, and a compound carries its elements' errors in proportion.", "The states at the Fermi level are averaged over about 0.1 eV.", "The formation energy is relative to hcp Y (ferromagnetic in r²SCAN, unlike the real metal; the moments lower that metal by about 40 meV per Y atom), ferromagnetic fcc Ni and diamond Si."], "caution": "Some of these results are doubtful; see the notes after them.", "values": {"formation_energy_eV_per_atom": -0.723, "energy_above_hull_meV_per_atom": 51, "cohesive_energy_eV_per_atom": 5.29, "band_gap_eV": 0.0, "states_at_fermi_level_per_eV_per_atom": 0.6, "unenhanced_sommerfeld_coefficient_mJ_per_K2_per_mol_of_atoms": 1.41, "density_g_per_cm3": 6.48, "volume_Å3_per_atom": 13.72, "magnetic_order": "ferromagnetic", "kind_of_order_is_decided_in_this_method": true, "net_moment_μB_per_formula_unit": 0.77, "dimensions_of_bonding": 3, "is_polar": false, "nearest_neighbours_Å": {"Ni–Si": 2.33, "Y–Si": 2.97}, "neighbours": {"Y": "6 Si at 2.97 Å, 12 Ni at 3.14 Å and 2 Y at 3.60 Å", "Ni": "4 Si at 2.33 Å, 4 Ni at 2.57 Å and 4 Y at 3.14 Å", "Si": "6 Ni at 2.33 Å, 3 Y at 2.97 Å and 3 Si at 2.97 Å"}, "lowest_mixture_of_other_formulas": [{"formula": "YNi2Si2", "space_group": "I4/mmm", "share_of_atoms": 0.5, "formation_energy_eV_per_atom": -0.873, "structure_is_from": "the Materials Project"}, {"formula": "YNi5Si3", "space_group": "Pnma", "share_of_atoms": 0.3, "formation_energy_eV_per_atom": -0.712, "structure_is_from": "the Materials Project"}, {"formula": "YNi4Si", "space_group": "Cmmm", "share_of_atoms": 0.2, "formation_energy_eV_per_atom": -0.588, "structure_is_from": "the Materials Project"}], "energy_above_that_mixture_meV_per_atom": 45}, "structure": {"cell": {"a": 5.141, "c": 3.597}, "sites": [["Y", "1a", 0, 0, 0], ["Ni", "3g", 0.5, 0, 0.5], ["Si", "2c", "1/3", "2/3", 0]], "relaxed_in": "r²SCAN", "before_relaxation": {"source": "a calculated one from the Alexandria database", "space_group": "P6/mmm", "cell": {"a": 5.211, "c": 3.595}, "sites": [["Y", "1a", 0, 0, 0], ["Ni", "3g", 0.5, 0, 0.5], ["Si", "2c", "1/3", "2/3", 0]]}}, "notes_on_the_results": {"notes": ["The crystal lies 51 meV per atom above another structure of this formula, one from Alexandria in space group C2/m. That structure has a formation energy of −0.774 eV per atom and 13.9 Å³ per atom, and is listed with 18 atoms in its primitive cell. On its own mesh of k-points, that structure's gap is zero in r²SCAN.", "DFT often gives a metal weak moments that the real one lacks, so this one's may not be real."]}, "run_times": {"relaxation_and_ground_state": ["The learned potential PET-OMat, first guess at the structure, which DFT may not use (6 atoms): 8 s on 4 vCPUs (AMD EPYC).", "r²SCAN single point, 11 runs: from 7 s (6 atoms, 175 k-points, spin-polarised) to 53 s (12 atoms, 240 k-points, spin-polarised, light settings) on 4 vCPUs (Intel Xeon), summing to 4.3 min.", "r²SCAN relaxation, 2 runs (6 atoms, spin-polarised): 10 s (640 k-points, 5 steps) and 10 s (1,400 k-points, 4 steps) on 16 vCPUs (Intel Xeon).", "r²SCAN single point with band energies (6 atoms, 1,400 k-points, bands at 230 k-points, spin-polarised): 6 s on 16 vCPUs (AMD EPYC).", "Together these used 25 vCPU-minutes."]}}